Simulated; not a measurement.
{"formula": "Ni7Pt3", "space_group": "C2/m", "property": "Bader charges", "method": {"name": "r²SCAN, with Bader's analysis of the density", "program": "our DFT code", "known_error": "In our tests on over 100 crystals, our DFT code's and VASP's mean charges of an element differed by 0.01 e in the median, and by about 0.3 e at most, in perchlorates, where our DFT code's match a calculation with all the electrons."}, "notes": ["Sites are numbered by element in the order of the structure's list, and are given only where an element's atoms differ by 0.05 e or more.", "A Bader charge is not an oxidation state: in a salt it's usually smaller, and in an alloy it also counts how the atoms share the space.", "Our own script averages the atoms' charges, and gives any maximum of the density on a bond between two like atoms of a non-metal or metalloid to those atoms.", "Electrons between the atoms, as in an electride, count as an atom's unless the density has a maximum there.", "The values leave out spin–orbit coupling.", "The remaining notes are on the crystal's structure and ground state.", "r²SCAN can give a metal moments that are too large, or that the real one lacks, and can choose the wrong order."], "structure": {"cell": {"a": 13.182, "b": 3.666, "c": 5.146, "beta": 102.18}, "sites": [["Ni", "2a", 0, 0, 0], ["Ni", "4i", 0.1991, 0, 0.5997], ["Ni", "4i", 0.4003, 0, 0.6956], ["Ni", "4i", 0.4024, 0, 0.1966], ["Pt", "2c", 0, 0, 0.5], ["Pt", "4i", 0.1963, 0, 0.1089]], "relaxed_in": "r²SCAN", "starting_structure": "a calculated one from the Alexandria database"}, "values": {"mean_charges_e": {"Ni": 0.26, "Pt": -0.61}, "charges_of_unlike_sites_e": {"Ni1": 0.26, "Ni2": 0.29, "Ni3": 0.23, "Ni4": 0.27, "Pt1": -0.7, "Pt2": -0.57}, "mean_basin_volumes_Å3": {"Ni": 10.3, "Pt": 16.6}}, "ground_state": {"method": "r²SCAN", "program": "our DFT code", "energy_above_hull_meV_per_atom": 5, "magnetic_order": "ferromagnetic"}, "run_times": {"this_property": ["Our DFT code, r²SCAN single point with Bader charges (10 atoms, 768 k-points, spin-polarised): 1.8 min on 16 vCPUs (AMD EPYC)."]}}